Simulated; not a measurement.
{"formula": "LaBr3", "space_group": "P6_3/m", "property": "relaxed structure and ground state", "method": {"name": "PBE0", "program": "dft", "in_general": "The crystal is relaxed with density functional theory in a plane-wave PAW code, using PBE0, a hybrid functional with a quarter of exact exchange, with spin. DFT starts from a learned potential's guess (PET-MAD or PET-OMat) where that lies near the starting structure, and from the starting structure too where the guess goes far. A few collinear magnetic orders are tried wherever a moment survives, and the relaxation keeps the starting symmetry unless such an order lowers it. All this is at 0 K, for perfectly ordered crystals, without zero-point energy, spin–orbit coupling, a Hubbard U or long-range dispersion forces. Here r²SCAN relaxes each crystal first and searches its magnetic orders. PBE0 then relaxes it again on a coarser k-mesh, and its energy is corrected to the usual mesh by the change that r²SCAN shows between the two. In HSE06, where we tested it, that leaves an error of about 2 meV per atom in an insulator, and up to 20 in a metal. Where both functionals give a crystal no moments and a gap of over 0.15 eV, and r²SCAN shows that the coarser mesh displaces its structure, that is corrected in the same way."}, "structure": {"cell": {"a": 8.07, "c": 4.501}, "sites": [["La", "2c", "1/3", "2/3", 0.25], ["Br", "6h", 0.3893, 0.0876, 0.25]], "relaxed_in": "PBE0", "starting_structure": "a measured one from the Crystallography Open Database", "before_relaxation": {"space_group": "P6_3/m", "cell": {"a": 7.965, "c": 4.512}, "sites": [["La", "2c", "1/3", "2/3", 0.25], ["Br", "6h", 0.3851, 0.0863, 0.25]]}}, "values": {"volume_Å3_per_atom": 31.73, "density_g_per_cm3": 4.95, "formation_energy_eV_per_atom": -2.268, "band_gap_eV": 5.38, "least_direct_gap_eV": 5.38, "magnetic_order": "none"}, "measured": ["Measured at an unlisted temperature: a = 7.965 Å and c = 4.512 Å (Krämer et al., Zeitschrift für anorganische und allgemeine Chemie 575, 61, 1989; COD 1540318). The relaxed volume is 2.4% larger. In the measured cell, the relaxed fractional coordinates put every atom within 0.03 Å of its measured place."], "notes_on_the_results": {"notes": ["Relaxed LaBr₃: space group P6_3/m, 8 atoms in the primitive cell, 31.73 Å³ per atom, 4.95 g/cm³", "Neighbours: La has 9 Br (6 at 3.09 and 3 at 3.19 Å) [LaBr₉ tricapped trigonal prism]. Br has 3 La (2 at 3.09 and 1 at 3.19 Å).", "Formation energy: −2.268 eV per atom, from double hcp La (space group P6_3/mmc) and solid Br₂ (space group Cmce).", "Magnetism: no moments.", "r²SCAN had relaxed the crystal to 31.84 Å³ per atom.", "Band gap (PBE0): 5.38 eV, direct, at Γ. On this structure r²SCAN's gap is 3.57 eV, from Γ to A, and its least direct gap is 3.59 eV."]}, "run_times": {"this_calculation": ["r²SCAN single point, 4 runs (8 atoms): from 4 s (16 k-points) to 13 s (200 k-points) on 4 vCPUs, summing to 29 s.", "r²SCAN relaxation (8 atoms, 45 k-points, 5 steps): 6 s on 4 vCPUs (AMD EPYC 9R45).", "PBE0 relaxation (8 atoms, 16 k-points, 3 steps): 12 s on 16 vCPUs (AMD EPYC).", "r²SCAN single point with band energies, 2 runs (8 atoms, 45 k-points): 8 s (bands at 16 k-points) and 9 s (bands at 57 k-points) on 4 vCPUs.", "PBE0 single point with band energies (8 atoms, 36 k-points, bands at 2 k-points): 29 s on 16 vCPUs (AMD EPYC).", "Together these used 14 vCPU-minutes."]}}